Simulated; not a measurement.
{"subject": "Diffusion of Sn along the coincidence interface of Ir(111) with N-terminated TiN(111)", "series": ["Solutes and the host's own atoms diffusing along the coincidence interface of Ir(111) with N-terminated TiN(111), in which the moving element changes", "Diffusion of Sn along interfaces of Ir (fcc), in which the liner or cap changes"], "method": "Plane-wave PAW r²SCAN, at a cutoff of 570 eV, with no spin–orbit coupling, zero-point energy, tunnelling or entropy. The periodic cell has 184 sites and one defect, 10.9 Å from its images. Its size is fixed, as are the atoms at its second interface, 12.8 Å away through the Ir and 9.0 Å on the other side. The perfect crystal's cell has 108 sites, and meshes that are about as dense. A learned potential proposed the defect's forms and the hops between them, some of several atoms at once, from 4.5 Å into the Ir, where heights are negative, to 1.0 Å beyond the interface. The guest wasn't tried on the sites of the TiN or inside that, where it may lie lower. An optimiser of ours then relaxed on r²SCAN's forces the forms that might be lowest, and the forms and saddles of the lowest routes, aiming at 0.03 eV/Å, on 4 k-points and with a Gaussian smearing of 0.25 eV. Those runs had no spin. It passed by those of the host's hops that the potential, corrected by the case's DFT results, put about 0.3 eV or more under their route's top. For some lesser hop it found only a path that stays under the route's top, and no saddle. Hops in which atoms pass from site to site in a ring round the cell were left out. Each relaxed hop was traced from end to end, in steps that move no atom by more than about 1 Å, so a short one may have no points but its ends and its top. No frequencies were calculated. Each energy is a single point on 25 k-points, with a search for lower electronic states, extrapolated from a smearing of 0.15 eV. There the program solves a few k-points and interpolates to the rest, and the search's trials take a coarser mesh. The other methods are such single points on r²SCAN's deciding structures, on 25 k-points, scaled to their own volume of Ir: PBEsol (480 eV, lengths × 0.9959) and RPBE (480 eV, lengths × 1.011). Lengths, charges and moments are r²SCAN's. A route is a chain of hops that carries Sn on without end, at least partly along the named direction, and its migration barrier is its highest point over that defect's lowest form. A guest and its vacancy or extra atom travel together, within about half the cell's width, so routes on which they part are left out. Each activation energy counts from the lowest state in its own cell, so where the interface binds the mover it can have a higher one than the crystal and still carry more. An activation energy adds the cost of forming that defect from the lowest state of Sn in the same cell, with the host's atoms taken from or given to the perfect crystal.", "known_errors": "In random cases without a gap, a second search, twice as hard and on another potential, changed the easiest direction's value by 0.03 eV on average (2% of the mean value), and by over 0.1 eV in 4 of 32, and the other direction's by 0.02 eV on average (1% of the mean value), and by over 0.1 eV in 3 of 32. In tests, mostly of metals' grain boundaries, a new search in a cell of about twice the area changed the easiest direction's value by 0.15 eV on average (8% of the mean value), and by over 0.1 eV in 7 of 12, and the other direction's by 0.13 eV on average (6% of the mean value), and by over 0.1 eV in 3 of 11. One ordered boundary or interface at 0 K isn't a real one, which is more disordered and has many routes.", "lab_check": "This sort missed its lab check, of activation energies along wires' interfaces. Differences between liners or caps were off by 0.39 eV, or 128% of their measured size. Real liners and caps are often amorphous, and ours are crystals.", "clean_interface": {"method": "r²SCAN", "surface_cells_of_wire_and_partner": [16, 13], "angle_between_their_shortest_lattice_vectors_deg": 13.9, "wire_strain_percent": 0, "partner_principal_strains_percent": [0.8, 0.8], "wire_thickness_A": 12.8, "partner_thickness_A": 8.9, "wire_atoms_in_a_full_layer": 16, "wire_atoms_added_at_the_interface": -3, "wires_outer_layers": [{"atoms": 13, "spacing_from_the_partners_first_layer_A": 1.87}], "pairs_across_the_interface": {"Ir-N": {"shortest_A": 1.98, "within_2.54_A": {"pairs_per_nm2": 12.7, "mean_A": 2.0}}, "Ir-Ti": {"shortest_A": 2.95, "within_3.61_A": {"pairs_per_nm2": 29.3, "mean_A": 3.27}}}, "work_of_separation_J_m2": 2.52, "parted_face": "The faces keep the interface's own arrangement or number of atoms, so they aren't both perfect.", "work_of_adhesion_against_a_perfect_face_J_m2": 1.86, "work_of_parting_one_layer_within_the_wire_J_m2": 4.74, "found_by": "learned potentials' searches over translations and the number of the wire's atoms, with the lowest forms relaxed in r²SCAN. The orientation and termination were chosen, and the interface was kept sharp."}, "in_the_perfect_crystal": [{"defect": "Sn on a site", "searched": {"PET-MAD": {"starts": 5, "forms": 1}, "r²SCAN": {"forms": 1}}, "forms": [{"form": "A", "Sn": {"neighbours_A": {"Ir": [2.76, 2.76, 2.76, 2.76, 2.76, 2.76, 2.76, 2.76, 2.76, 2.76, 2.76, 2.76]}, "next_atom_beyond_those_A": 3.84, "Voronoi_volume_A3": 14.9, "from_the_nearest_Ir_site_A": 0.0, "Bader_charge_e": 1.2}, "over_the_lowest_form_eV": {"r²SCAN": 0.0}}], "lowest_form_over_the_lowest_state_of_Sn_here_eV": {"r²SCAN": 0.0, "PBEsol": 0.0, "RPBE": 0.0}}, {"defect": "Sn in place of Ir, with one Ir vacancy", "searched": {"PET-MAD": {"starts": 20, "forms": 4, "paths": 8}, "r²SCAN": {"forms": 2, "paths": 2}}, "forms": [{"form": "A", "Sn": {"neighbours_A": {"Ir": [2.68, 2.68, 2.68, 2.68, 2.76, 2.76, 2.85, 2.85, 2.85, 2.85, 2.92]}, "next_atom_beyond_those_A": 3.67, "Voronoi_volume_A3": 16.5, "from_the_nearest_Ir_site_A": 0.2, "Bader_charge_e": 1.15}, "emptiest_Ir_site_before_it_was_emptied": {"neighbours_A": {"Ir": [2.72, 2.72, 2.72, 2.72, 2.72, 2.72, 2.72, 2.72, 2.72, 2.72, 2.72, 2.72]}, "next_atom_beyond_those_A": 3.84, "Voronoi_volume_A3": 14.2}, "nearest_atom_to_that_site_now_A": 2.52, "Sn_to_that_A": 2.52, "over_the_lowest_form_eV": {"r²SCAN": 0.0}}, {"form": "B", "Sn": {"neighbours_A": {"Ir": [2.75, 2.76, 2.76, 2.76, 2.76, 2.77, 2.77, 2.77, 2.77, 2.77, 2.78, 2.78]}, "next_atom_beyond_those_A": 3.83, "Voronoi_volume_A3": 15.0, "from_the_nearest_Ir_site_A": 0.01, "Bader_charge_e": 1.18}, "emptiest_Ir_site_before_it_was_emptied": {"neighbours_A": {"Ir": [2.72, 2.72, 2.72, 2.72, 2.72, 2.72, 2.72, 2.72, 2.72, 2.72, 2.72, 2.72]}, "next_atom_beyond_those_A": 3.84, "Voronoi_volume_A3": 14.2}, "nearest_atom_to_that_site_now_A": 2.64, "Sn_to_that_A": 4.7, "over_the_lowest_form_eV": {"r²SCAN": 0.46}}], "lowest_form_over_the_lowest_state_of_Sn_here_eV": {"r²SCAN": 1.21, "PBEsol": 1.41, "RPBE": 1.12}, "main_hops": [{"hop": 1, "between_forms": ["A", "A"], "atoms_that_move_A": [["Sn", 2.32]], "Sn_at_the_top": {"neighbours_A": {"Ir": [2.5, 2.51, 2.51, 2.51]}, "next_atom_beyond_those_A": 3.02, "Voronoi_volume_A3": 18.4, "Bader_charge_e": 1.15}, "top_over_its_two_ends_eV": {"r²SCAN": [0.81, 0.81]}, "top_over_the_lowest_form_eV": {"r²SCAN": 0.81}}, {"hop": 2, "between_forms": ["A", "B"], "atoms_that_move_A": [["Ir", 2.61]], "Ir_at_the_top": {"neighbours_A": {"Ir": [2.48, 2.49, 2.49, 2.5, 2.87, 2.91, 2.94, 2.95]}, "next_atom_beyond_those_A": 3.42, "Voronoi_volume_A3": 17.7, "Bader_charge_e": 0.06}, "top_over_its_two_ends_eV": {"r²SCAN": [2.67, 2.21]}, "top_over_the_lowest_form_eV": {"r²SCAN": 2.67}}], "lowest_route_in_any_direction": {"hops_in_a_repeat": 7, "repeat_A": 2.72, "highest_hop": 2, "migration_barrier_eV": {"r²SCAN": 2.67, "PBEsol": 2.8, "RPBE": 2.5}}}, {"defect": "Sn as an interstitial, or on a site beside an interstitial Ir atom", "not_calculated": "The learned potential put this defect's forms, and any routes that it found, over 1 eV above another's."}], "at_the_interface": [{"defect": "Sn on a site", "searched": {"PET-MAD": {"starts": 45, "forms": 29}, "r²SCAN": {"forms": 1}}, "forms": [{"form": "A", "Sn": {"height_A": -0.91, "neighbours_A": {"N": [2.1]}, "next_atom_beyond_those_A": 2.55, "Voronoi_volume_A3": 18.1, "from_the_nearest_Ir_site_A": 0.21, "Bader_charge_e": 1.27}, "over_the_lowest_form_eV": {"r²SCAN": 0.0}}], "lowest_form_over_the_lowest_state_of_Sn_here_eV": {"r²SCAN": 0.0, "PBEsol": 0.0, "RPBE": 0.0}}, {"defect": "Sn in place of Ir, with one Ir vacancy", "searched": {"PET-MAD": {"starts": 292, "forms": 361, "paths": 550}, "r²SCAN": {"forms": 75, "paths": 40, "further_tops_looked_at": 13}}, "forms": [{"form": "A", "Sn": {"height_A": -2.72, "neighbours_A": {"Ir": [2.71, 2.71, 2.72, 2.8, 2.8, 2.81, 3.03, 3.03, 3.04]}, "next_atom_beyond_those_A": 3.66, "Voronoi_volume_A3": 21.0, "from_the_nearest_Ir_site_A": 0.4, "Bader_charge_e": 0.99}, "emptiest_Ir_site_before_it_was_emptied": {"height_A": -0.94, "neighbours_A": {"N": [2.04]}, "next_atom_beyond_those_A": 2.52, "Voronoi_volume_A3": 15.8}, "nearest_atom_to_that_site_now_A": 2.16, "Sn_to_that_A": 2.16, "over_the_lowest_form_eV": {"r²SCAN": 0.0}}, {"form": "B", "Sn": {"height_A": -0.93, "neighbours_A": {"N": [2.1]}, "next_atom_beyond_those_A": 2.59, "Voronoi_volume_A3": 17.8, "from_the_nearest_Ir_site_A": 0.11, "Bader_charge_e": 1.28}, "emptiest_Ir_site_before_it_was_emptied": {"height_A": -0.94, "neighbours_A": {"N": [1.98]}, "next_atom_beyond_those_A": 2.57, "Voronoi_volume_A3": 15.8}, "nearest_atom_to_that_site_now_A": 2.06, "Sn_to_that_A": 2.75, "over_the_lowest_form_eV": {"r²SCAN": 0.42}}, {"form": "C", "Sn": {"height_A": -0.91, "neighbours_A": {"N": [2.1]}, "next_atom_beyond_those_A": 2.68, "Voronoi_volume_A3": 17.2, "from_the_nearest_Ir_site_A": 0.21, "Bader_charge_e": 1.31}, "emptiest_Ir_site_before_it_was_emptied": {"height_A": -0.94, "neighbours_A": {"N": [1.99]}, "next_atom_beyond_those_A": 2.65, "Voronoi_volume_A3": 13.6}, "nearest_atom_to_that_site_now_A": 2.04, "Sn_to_that_A": 2.51, "over_the_lowest_form_eV": {"r²SCAN": 0.65}}, {"form": "D", "Sn": {"height_A": -0.94, "neighbours_A": {"N": [2.06]}, "next_atom_beyond_those_A": 2.59, "Voronoi_volume_A3": 17.9, "from_the_nearest_Ir_site_A": 0.18, "Bader_charge_e": 1.33}, "emptiest_Ir_site_before_it_was_emptied": {"height_A": -0.94, "neighbours_A": {"N": [1.99]}, "next_atom_beyond_those_A": 2.66, "Voronoi_volume_A3": 13.6}, "nearest_atom_to_that_site_now_A": 2.03, "Sn_to_that_A": 2.51, "over_the_lowest_form_eV": {"r²SCAN": 0.71}}, {"form": "E", "Sn": {"height_A": -0.91, "neighbours_A": {"N": [2.08]}, "next_atom_beyond_those_A": 2.56, "Voronoi_volume_A3": 17.1, "from_the_nearest_Ir_site_A": 1.83, "Bader_charge_e": 1.35}, "emptiest_Ir_site_before_it_was_emptied": {"height_A": -0.94, "neighbours_A": {"N": [1.98]}, "next_atom_beyond_those_A": 2.57, "Voronoi_volume_A3": 15.8}, "nearest_atom_to_that_site_now_A": 2.04, "Sn_to_that_A": 2.67, "host_atoms_well_off_their_sites": 2, "over_the_lowest_form_eV": {"r²SCAN": 1.78}}], "lowest_form_over_the_lowest_state_of_Sn_here_eV": {"r²SCAN": 0.63, "PBEsol": 0.88, "RPBE": 0.45}, "main_hops": [{"hop": 1, "between_forms": ["E", "B"], "atoms_that_move_A": [["Sn", 1.72], ["Ir", 1.23], ["Ir", 0.9]], "Sn_at_the_top": {"height_A": -0.9, "neighbours_A": {"N": [2.04]}, "next_atom_beyond_those_A": 2.52, "Voronoi_volume_A3": 17.4, "Bader_charge_e": 1.34}, "top_over_its_two_ends_eV": {"r²SCAN": [0.05, 1.41]}, "top_over_the_lowest_form_eV": {"r²SCAN": 1.83}}, {"hop": 2, "between_forms": ["C", "D"], "atoms_that_move_A": [["Ir", 2.83]], "Ir_at_the_top": {"height_A": -0.66, "neighbours_A": {"N": [1.97]}, "next_atom_beyond_those_A": 2.39, "Voronoi_volume_A3": 15.8, "Bader_charge_e": 0.23}, "top_over_its_two_ends_eV": {"r²SCAN": [1.96, 1.9]}, "top_over_the_lowest_form_eV": {"r²SCAN": 2.61}}], "lowest_route_along_[-101]": {"hops_in_a_repeat": 25, "repeat_A": {"[-101]": 5.44, "[1-21]": 9.42}, "highest_hop": 2, "migration_barrier_eV": {"r²SCAN": 2.61, "PBEsol": 2.58, "RPBE": 2.55}}, "lowest_route_along_[1-21]": {"hops_in_a_repeat": 25, "repeat_A": {"[-101]": 5.44, "[1-21]": 9.42}, "highest_hop": 2, "migration_barrier_eV": {"r²SCAN": 2.61, "PBEsol": 2.58, "RPBE": 2.55}}}, {"defect": "Sn as an interstitial, or on a site beside an interstitial Ir atom", "searched": {"PET-MAD": {"starts": 328, "forms": 193, "paths": 761}, "r²SCAN": {"forms": 41, "paths": 28, "further_tops_looked_at": 24}}, "forms": [{"form": "A", "Sn": {"height_A": -0.92, "neighbours_A": {"N": [2.08]}, "next_atom_beyond_those_A": 2.65, "Voronoi_volume_A3": 16.2, "from_the_nearest_Ir_site_A": 0.1, "Bader_charge_e": 1.33}, "Ir_atom_farthest_off_a_site": {"height_A": -0.9, "neighbours_A": {"N": [2.18, 2.38], "Ir": [2.56, 2.62, 2.63, 2.64, 2.68, 2.79]}, "next_atom_beyond_those_A": 2.89, "Voronoi_volume_A3": 14.3, "from_the_nearest_Ir_site_A": 2.31}, "Sn_to_that_A": 3.31, "host_atoms_well_off_their_sites": 1, "over_the_lowest_form_eV": {"r²SCAN": 0.0}}, {"form": "B", "Sn": {"height_A": -0.91, "neighbours_A": {"N": [2.08]}, "next_atom_beyond_those_A": 2.64, "Voronoi_volume_A3": 16.3, "from_the_nearest_Ir_site_A": 0.1, "Bader_charge_e": 1.33}, "Ir_atom_farthest_off_a_site": {"height_A": -0.97, "neighbours_A": {"N": [2.27, 2.53, 3.0], "Ir": [2.56, 2.62, 2.62, 2.64, 2.68, 2.69, 2.83, 3.01], "Ti": [3.05]}, "next_atom_beyond_those_A": 3.38, "Voronoi_volume_A3": 14.1, "from_the_nearest_Ir_site_A": 2.27}, "Sn_to_that_A": 5.06, "host_atoms_well_off_their_sites": 2, "over_the_lowest_form_eV": {"r²SCAN": 0.06}}, {"form": "C", "Sn": {"height_A": -0.89, "neighbours_A": {"N": [2.19]}, "next_atom_beyond_those_A": 2.63, "Voronoi_volume_A3": 14.8, "from_the_nearest_Ir_site_A": 0.24, "Bader_charge_e": 1.3}, "Ir_atom_farthest_off_a_site": {"height_A": -1.03, "neighbours_A": {"Ir": [2.57, 2.58, 2.62, 2.66, 2.66, 2.85, 2.88, 2.91], "N": [2.57, 2.64, 2.74], "Sn": [2.65], "Ti": [2.97]}, "next_atom_beyond_those_A": 3.76, "Voronoi_volume_A3": 13.8, "from_the_nearest_Ir_site_A": 2.43}, "Sn_to_that_A": 2.65, "host_atoms_well_off_their_sites": 1, "over_the_lowest_form_eV": {"r²SCAN": 0.76}}, {"form": "D", "Sn": {"height_A": -0.93, "neighbours_A": {"N": [2.36, 2.44, 3.0], "Ir": [2.58, 2.6, 2.73, 2.74, 2.74, 2.74, 2.83]}, "next_atom_beyond_those_A": 3.12, "Voronoi_volume_A3": 15.3, "from_the_nearest_Ir_site_A": 2.34, "Bader_charge_e": 1.3}, "host_atoms_well_off_their_sites": 1, "over_the_lowest_form_eV": {"r²SCAN": 0.87}}, {"form": "E", "Sn": {"height_A": -0.92, "neighbours_A": {"N": [2.24, 2.58], "Ir": [2.62, 2.63, 2.69, 2.71, 2.73, 2.76, 2.83]}, "next_atom_beyond_those_A": 3.11, "Voronoi_volume_A3": 15.1, "from_the_nearest_Ir_site_A": 0.27, "Bader_charge_e": 1.35}, "Ir_atom_farthest_off_a_site": {"height_A": -0.99, "neighbours_A": {"N": [2.38, 2.65, 2.86], "Ir": [2.57, 2.63, 2.66, 2.66, 2.67, 2.92], "Sn": [2.62]}, "next_atom_beyond_those_A": 3.16, "Voronoi_volume_A3": 15.3, "from_the_nearest_Ir_site_A": 2.36}, "Sn_to_that_A": 2.62, "host_atoms_well_off_their_sites": 3, "over_the_lowest_form_eV": {"r²SCAN": 0.98}}, {"form": "F", "Sn": {"height_A": -0.95, "neighbours_A": {"N": [2.3, 2.66, 2.84], "Ir": [2.57, 2.58, 2.64, 2.71, 2.72, 2.77, 2.96, 3.0]}, "next_atom_beyond_those_A": 3.22, "Voronoi_volume_A3": 14.8, "from_the_nearest_Ir_site_A": 0.52, "Bader_charge_e": 1.31}, "Ir_atom_farthest_off_a_site": {"height_A": -0.91, "neighbours_A": {"N": [2.11]}, "next_atom_beyond_those_A": 2.58, "Voronoi_volume_A3": 15.0, "from_the_nearest_Ir_site_A": 2.05}, "Sn_to_that_A": 2.58, "host_atoms_well_off_their_sites": 2, "over_the_lowest_form_eV": {"r²SCAN": 1.31}}], "lowest_form_over_the_lowest_state_of_Sn_here_eV": {"r²SCAN": 0.3, "RPBE": 0.46}, "main_hops": [{"hop": 1, "between_forms": ["one that isn't listed", "one that isn't listed"], "atoms_that_move_A": [["Ir", 2.06], ["Ir", 1.95]], "Ir_at_the_top": {"height_A": -0.89, "neighbours_A": {"N": [1.93]}, "next_atom_beyond_those_A": 2.44, "Voronoi_volume_A3": 16.9, "Bader_charge_e": 0.34}, "top_over_the_lowest_form_eV": {"r²SCAN": 1.89}}, {"hop": 2, "between_forms": ["E", "F"], "atoms_that_move_A": [["Sn", 2.46]], "Sn_at_the_top": {"height_A": -0.8, "neighbours_A": {"N": [2.11, 2.78, 2.86], "Ir": [2.49, 2.54, 2.57]}, "next_atom_beyond_those_A": 3.08, "Voronoi_volume_A3": 16.8, "Bader_charge_e": 1.37}, "top_over_its_two_ends_eV": {"r²SCAN": [0.97, 0.64]}, "top_over_the_lowest_form_eV": {"r²SCAN": 1.95}}, {"hop": 3, "between_forms": ["one that isn't listed", "one that isn't listed"], "atoms_that_move_A": [["Ir", 2.69]], "Ir_at_the_top": {"height_A": -0.97, "neighbours_A": {"N": [1.99]}, "next_atom_beyond_those_A": 2.51, "Voronoi_volume_A3": 16.8, "Bader_charge_e": 0.06}, "top_over_the_lowest_form_eV": {"r²SCAN": 2.0}}, {"hop": 4, "between_forms": ["one that isn't listed", "one that isn't listed"], "atoms_that_move_A": [["Sn", 2.93]], "Sn_at_the_top": {"height_A": -0.83, "neighbours_A": {"N": [2.28, 2.41], "Ir": [2.42, 2.45, 2.58]}, "next_atom_beyond_those_A": 3.01, "Voronoi_volume_A3": 16.0, "Bader_charge_e": 1.38}, "top_over_the_lowest_form_eV": {"r²SCAN": 2.06}}, {"hop": 5, "between_forms": ["D", "C"], "atoms_that_move_A": [["Sn", 2.91]], "Sn_at_the_top": {"height_A": -0.84, "neighbours_A": {"N": [2.24, 2.46], "Ir": [2.42, 2.45, 2.58]}, "next_atom_beyond_those_A": 2.99, "Voronoi_volume_A3": 16.0, "Bader_charge_e": 1.38}, "top_over_its_two_ends_eV": {"r²SCAN": [1.21, 1.32]}, "top_over_the_lowest_form_eV": {"r²SCAN": 2.08}}], "lowest_route_along_[-101]": {"hops_in_a_repeat": 19, "repeat_A": {"[-101]": 10.88, "[1-21]": 0.0}, "highest_hop": 2, "migration_barrier_eV": {"r²SCAN": 1.95, "PBEsol": 2.04, "RPBE": 1.77}}, "lowest_route_along_[1-21]": {"hops_in_a_repeat": 13, "repeat_A": {"[-101]": 5.44, "[1-21]": 9.42}, "highest_hop": 5, "migration_barrier_eV": {"r²SCAN": 2.08, "PBEsol": 2.04, "RPBE": 1.89}}}], "result": {"in the perfect crystal": {"carried_in_r²SCAN_by": "Sn in place of Ir, with one Ir vacancy", "activation_energy_eV": {"r²SCAN": 3.88, "PBEsol": 4.21, "RPBE": 3.62}}, "along [-101]": {"carried_in_r²SCAN_by": "Sn as an interstitial, or on a site beside an interstitial Ir atom", "activation_energy_eV": {"r²SCAN": 2.25, "RPBE": 2.23}}, "along [1-21]": {"carried_in_r²SCAN_by": "Sn as an interstitial, or on a site beside an interstitial Ir atom", "activation_energy_eV": {"r²SCAN": 2.38, "RPBE": 2.35}}, "segregation_energy_eV_negative_if_bound": {"r²SCAN": -1.42, "PBEsol": -1.57, "RPBE": -1.43}, "easiest_top_over_the_lowest_state_in_the_perfect_crystal_eV": {"r²SCAN": 0.83, "RPBE": 0.8}, "easiest_direction_less_the_perfect_crystal_eV": {"r²SCAN": -1.63, "RPBE": -1.39}, "with_the_segregation_energy_counted": {"about": "That difference plus the segregation energy is the change in the activation energy of the flux of Sn, while it's dilute and in equilibrium with the perfect crystal. A strongly bound one soon fills its sites, and then gains less.", "easiest_direction_less_the_perfect_crystal_eV": {"r²SCAN": -3.05, "PBEsol": -3.68, "RPBE": -2.82}, "agreement": "The methods agree on the sign. In r²SCAN, PBEsol and RPBE that flux has a lower activation energy along the interface. They span 0.86 eV, or 23% of the largest."}, "log10_rates": {"about": "The common logarithm of (kT/h) exp(−E/kT), per second, with that activation energy as E. The prefactor is assumed, and entropies and correlation are left out, so it may be off by a few powers of ten.", "at_100_C": {"easiest direction": {"r²SCAN": -17.5, "PBEsol": -15.5, "RPBE": -17.2, "spread": 2.0}, "perfect crystal": {"r²SCAN": -39.5, "PBEsol": -44.0, "RPBE": -36.0, "spread": 8.0}}, "at_400_C": {"easiest direction": {"r²SCAN": -3.7, "PBEsol": -2.6, "RPBE": -3.5, "spread": 1.1}, "perfect crystal": {"r²SCAN": -15.9, "PBEsol": -18.4, "RPBE": -14.0, "spread": 4.4}}}}, "structures": {"of": "Sn as an interstitial, or on a site beside an interstitial Ir atom, at the interface, relaxed in r²SCAN", "cell_A": [[10.8748, 0.0, 0.0], [-5.4374, 9.4178, 0.0], [0.0246, 1.0838, 21.7513]], "interface_at_z_A": 10.88, "symbols": "Ti Ti Ti Ti Ti Ti Ti Ti Ti Ti Ti Ti Ti N N N N N N N N N N N N N Ir Ir Ir Ir Ir Ir Ir Ir Ir Ir Ir Ir Ir Ir Ir Ir N N N N N N N N N N N N N Ti Ti Ti Ti Ti Ti Ti Ti Ti Ti Ti Ti Ti N N N N N N N N N N N N N Ti Ti Ti Ti Ti Ti Ti Ti Ti Ti Ti Ti Ti N N N N N N N N N N N N N Ir Ir Ir Ir Ir Ir Ir Ir Ir Ir Ir Ir Ir Ir Ir Ir Ir Ir Ir Ir Ir Ir Ir Ir Ir Ir Ir Ir Ir Ir Ir Ir Ir Ir Ir Ir Ir Ir Ir Ir Ir Ir Ir Ir Ir Ir Ir Ir Ir Ir Ir Ir Ir Ir Ir Ir Ir Ir Ir Ir Ir Ir Ir Ir Ir Ir Ir Ir Ir Ir Ir Ir Ir Ir Ir Ir Ir Sn", "lowest_form_A": [[-1.74, 6.81, 17.89], [-3.87, 8.96, 17.81], [6.26, 5.95, 17.87], [-0.41, 1.74, 17.83], [4.16, 8.18, 17.8], [3.39, 5.27, 17.8], [8.43, 3.88, 17.87], [7.55, 0.94, 17.8], [1.25, 7.51, 17.8], [0.48, 4.67, 17.81], [5.47, 3.04, 17.79], [-0.9, 9.64, 17.83], [2.5, 2.42, 17.76], [-3.46, 7.29, 18.78], [5.38, 9.48, 18.75], [4.62, 6.47, 18.8], [8.8, 2.2, 18.81], [2.51, 8.69, 18.97], [1.76, 5.81, 18.75], [6.7, 4.22, 18.77], [5.82, 1.37, 18.75], [-0.46, 7.97, 18.8], [-1.16, 5.14, 18.77], [3.79, 3.55, 18.68], [-2.59, 10.16, 18.69], [0.88, 2.96, 18.69], [5.29, 10.16, 20.67], [9.23, 3.09, 20.64], [7.95, 5.56, 20.82], [6.76, 7.88, 20.67], [-2.85, 10.26, 20.67], [1.11, 3.15, 20.68], [-0.32, 5.43, 20.66], [-1.41, 7.91, 20.64], [-0.14, 10.37, 20.66], [3.84, 3.27, 20.67], [2.39, 5.57, 20.67], [1.18, 7.92, 20.71], [2.51, 10.25, 20.71], [6.53, 3.37, 20.66], [5.17, 5.69, 20.64], [3.86, 7.93, 20.71], [8.74, 2.16, 11.78], [6.66, 4.42, 11.83], [5.89, 1.44, 11.78], [4.54, 6.57, 11.74], [3.72, 3.67, 11.64], [3.0, 0.68, 11.87], [2.55, 8.68, 11.91], [1.67, 5.82, 11.89], [0.74, 2.89, 11.81], [5.44, 9.46, 11.76], [-0.37, 7.95, 11.91], [-1.3, 5.1, 11.91], [-3.32, 7.29, 11.9], [-0.9, 3.38, 12.78], [7.9, 5.6, 12.8], [7.09, 2.72, 12.73], [5.83, 7.76, 12.77], [4.97, 4.88, 12.72], [4.22, 1.97, 12.64], [3.78, 9.93, 12.8], [2.92, 7.0, 12.96], [2.03, 4.08, 12.68], [1.27, 1.18, 12.74], [0.87, 9.19, 12.8], [0.0, 6.25, 12.8], [-2.03, 8.44, 12.81], [8.35, 3.87, 14.12], [6.26, 6.05, 14.1], [5.43, 3.14, 14.06], [4.2, 8.23, 14.1], [3.36, 5.3, 14.08], [2.5, 2.44, 14.04], [7.53, 0.98, 14.1], [1.25, 7.5, 14.15], [0.41, 4.6, 14.12], [-0.43, 1.71, 14.09], [-0.83, 9.67, 14.11], [-1.68, 6.77, 14.16], [-3.77, 8.95, 14.1], [-1.27, 5.09, 15.33], [-3.36, 7.27, 15.33], [6.69, 4.35, 15.3], [5.4, 9.44, 15.29], [4.63, 6.55, 15.32], [3.77, 3.65, 15.22], [8.75, 2.17, 15.31], [2.53, 8.7, 15.32], [1.71, 5.8, 15.32], [0.81, 2.91, 15.26], [5.85, 1.43, 15.28], [-0.38, 7.95, 15.33], [-2.5, 10.15, 15.26], [7.94, 5.56, 16.53], [5.84, 7.74, 16.5], [5.02, 4.82, 16.47], [3.76, 9.91, 16.52], [2.93, 7.01, 16.52], [2.1, 4.11, 16.45], [7.11, 2.65, 16.49], [0.84, 9.18, 16.51], [0.01, 6.29, 16.51], [-0.84, 3.39, 16.49], [4.18, 1.92, 16.44], [-2.11, 8.46, 16.49], [1.25, 1.23, 16.45], [-4.26, 8.4, 1.1], [-0.23, 1.3, 1.11], [-1.6, 3.64, 1.14], [-2.89, 6.06, 1.14], [-1.56, 8.41, 1.11], [2.49, 1.34, 1.1], [1.11, 3.65, 1.11], [-0.19, 6.02, 1.11], [1.13, 8.4, 1.13], [5.19, 1.37, 1.1], [3.82, 3.7, 1.11], [2.49, 6.02, 1.14], [3.87, 8.39, 1.13], [7.89, 1.31, 1.1], [6.52, 3.71, 1.14], [5.22, 6.07, 1.1], [-2.94, 7.6, 3.33], [1.13, 0.55, 3.33], [-0.24, 2.9, 3.33], [-1.59, 5.25, 3.35], [-0.22, 7.61, 3.33], [3.84, 0.54, 3.32], [2.48, 2.9, 3.34], [1.14, 5.25, 3.33], [2.5, 7.61, 3.32], [6.57, 0.54, 3.31], [5.21, 2.9, 3.34], [3.86, 5.26, 3.32], [5.23, 7.61, 3.31], [9.28, 0.54, 3.32], [7.92, 2.89, 3.33], [6.58, 5.25, 3.33], [-1.58, 6.82, 5.54], [-2.96, 9.18, 5.54], [1.13, 2.11, 5.56], [-0.21, 4.46, 5.56], [1.15, 6.83, 5.55], [-0.25, 9.19, 5.52], [3.84, 2.11, 5.53], [2.5, 4.46, 5.54], [3.87, 6.81, 5.53], [2.49, 9.18, 5.56], [6.56, 2.1, 5.55], [5.22, 4.45, 5.55], [6.58, 6.82, 5.55], [5.21, 9.18, 5.53], [9.28, 2.1, 5.55], [7.94, 4.46, 5.56], [-0.18, 6.06, 7.78], [-1.62, 8.39, 7.76], [2.43, 1.33, 7.78], [1.17, 3.72, 7.78], [2.54, 6.03, 7.7], [1.09, 8.43, 7.72], [5.15, 1.34, 7.74], [3.9, 3.65, 7.76], [5.24, 5.97, 7.76], [3.87, 8.38, 7.71], [7.91, 1.3, 7.79], [6.6, 3.62, 7.77], [-2.91, 6.0, 7.76], [-4.34, 8.36, 7.77], [-0.26, 1.32, 7.77], [-1.55, 3.66, 7.78], [1.3, 5.45, 9.95], [-0.31, 7.7, 9.93], [3.62, 0.53, 9.96], [2.59, 2.94, 9.91], [1.25, -4.35, 9.93], [6.32, 0.82, 9.94], [4.06, 5.04, 9.98], [5.22, 7.41, 9.93], [-4.58, 9.86, 9.96], [8.13, 2.74, 9.95], [-1.47, 5.23, 9.94], [-3.0, 7.53, 9.94], [-0.06, 2.93, 9.94], [2.52, 7.97, 9.96]], "top_of_the_easiest_route_A": [[-1.74, 6.81, 17.89], [-3.87, 8.96, 17.81], [6.26, 5.95, 17.87], [-0.41, 1.74, 17.83], [4.16, 8.18, 17.8], [3.39, 5.27, 17.8], [8.43, 3.88, 17.87], [7.55, 0.94, 17.8], [1.25, 7.51, 17.8], [0.48, 4.67, 17.81], [5.47, 3.04, 17.79], [-0.9, 9.64, 17.83], [2.5, 2.42, 17.76], [-3.46, 7.29, 18.78], [5.38, 9.48, 18.75], [4.62, 6.47, 18.8], [8.8, 2.2, 18.81], [2.51, 8.69, 18.97], [1.76, 5.81, 18.75], [6.7, 4.22, 18.77], [5.82, 1.37, 18.75], [-0.46, 7.97, 18.8], [-1.16, 5.14, 18.77], [3.79, 3.55, 18.68], [-2.59, 10.16, 18.69], [0.88, 2.96, 18.69], [5.29, 10.16, 20.67], [9.23, 3.09, 20.64], [7.95, 5.56, 20.82], [6.76, 7.88, 20.67], [-2.85, 10.26, 20.67], [1.11, 3.15, 20.68], [-0.32, 5.43, 20.66], [-1.41, 7.91, 20.64], [-0.14, 10.37, 20.66], [3.84, 3.27, 20.67], [2.39, 5.57, 20.67], [1.18, 7.92, 20.71], [2.51, 10.25, 20.71], [6.53, 3.37, 20.66], [5.17, 5.69, 20.64], [3.86, 7.93, 20.71], [8.62, 2.2, 11.84], [6.62, 4.42, 11.86], [5.75, 1.35, 11.94], [4.56, 6.54, 11.76], [3.68, 3.56, 11.72], [2.83, 0.7, 11.76], [2.38, 8.64, 11.8], [1.6, 5.74, 11.86], [0.66, 2.87, 11.86], [5.29, 9.44, 11.77], [-0.45, 7.94, 11.92], [-1.35, 5.08, 11.92], [-3.39, 7.28, 11.89], [-0.98, 3.36, 12.8], [7.85, 5.59, 12.81], [6.96, 2.67, 12.72], [5.77, 7.75, 12.78], [4.88, 4.84, 12.69], [4.05, 1.88, 12.83], [3.65, 9.9, 12.76], [2.87, 6.98, 12.74], [1.99, 4.04, 12.7], [1.14, 1.17, 12.79], [0.82, 9.12, 12.93], [-0.06, 6.24, 12.78], [-2.13, 8.44, 12.78], [8.3, 3.86, 14.14], [6.21, 6.04, 14.12], [5.37, 3.13, 14.08], [4.12, 8.2, 14.09], [3.31, 5.3, 14.07], [2.43, 2.41, 14.08], [7.47, 0.95, 14.12], [1.22, 7.45, 14.13], [0.36, 4.58, 14.12], [-0.5, 1.69, 14.11], [-0.93, 9.64, 14.13], [-1.73, 6.76, 14.15], [-3.84, 8.93, 14.11], [-1.3, 5.08, 15.34], [-3.42, 7.26, 15.32], [6.64, 4.33, 15.3], [5.35, 9.44, 15.3], [4.58, 6.54, 15.3], [3.73, 3.63, 15.26], [8.7, 2.15, 15.31], [2.49, 8.67, 15.32], [1.67, 5.81, 15.29], [0.78, 2.91, 15.28], [5.8, 1.41, 15.31], [-0.46, 7.96, 15.34], [-2.58, 10.12, 15.29], [7.91, 5.55, 16.53], [5.8, 7.73, 16.5], [4.99, 4.82, 16.47], [3.73, 9.89, 16.52], [2.91, 7.0, 16.51], [2.07, 4.1, 16.45], [7.08, 2.63, 16.49], [0.81, 9.16, 16.52], [-0.02, 6.28, 16.5], [-0.88, 3.39, 16.49], [4.14, 1.92, 16.45], [-2.14, 8.44, 16.5], [1.2, 1.21, 16.46], [-4.23, 8.4, 1.1], [-0.2, 1.31, 1.11], [-1.57, 3.64, 1.14], [-2.86, 6.07, 1.14], [-1.53, 8.42, 1.1], [2.52, 1.34, 1.1], [1.14, 3.66, 1.1], [-0.17, 6.02, 1.1], [1.16, 8.41, 1.13], [5.22, 1.37, 1.1], [3.86, 3.71, 1.1], [2.51, 6.03, 1.13], [3.9, 8.4, 1.13], [7.92, 1.32, 1.1], [6.57, 3.72, 1.14], [5.25, 6.08, 1.1], [-2.89, 7.62, 3.34], [1.18, 0.56, 3.32], [-0.18, 2.9, 3.34], [-1.53, 5.27, 3.34], [-0.17, 7.62, 3.32], [3.89, 0.56, 3.33], [2.54, 2.92, 3.31], [1.18, 5.27, 3.31], [2.55, 7.61, 3.31], [6.62, 0.55, 3.32], [5.28, 2.91, 3.31], [3.91, 5.27, 3.31], [5.27, 7.62, 3.31], [9.34, 0.54, 3.31], [7.99, 2.9, 3.33], [6.64, 5.27, 3.33], [-1.51, 6.83, 5.54], [-2.87, 9.2, 5.56], [1.22, 2.12, 5.54], [-0.15, 4.47, 5.52], [1.19, 6.84, 5.54], [-0.16, 9.19, 5.53], [3.91, 2.14, 5.49], [2.56, 4.5, 5.52], [3.93, 6.84, 5.55], [2.56, 9.17, 5.56], [6.67, 2.12, 5.52], [5.29, 4.48, 5.51], [6.65, 6.84, 5.56], [5.29, 9.18, 5.55], [9.38, 2.11, 5.55], [8.02, 4.47, 5.54], [-0.13, 6.04, 7.76], [-1.53, 8.4, 7.76], [2.62, 1.37, 7.74], [1.26, 3.74, 7.75], [2.6, 6.09, 7.75], [1.19, 8.42, 7.76], [5.3, 1.39, 7.63], [3.95, 3.75, 7.67], [5.32, 6.01, 7.74], [3.95, 8.39, 7.78], [8.04, 1.3, 7.75], [6.73, 3.64, 7.73], [-2.84, 6.03, 7.77], [-4.22, 8.41, 7.8], [-0.08, 1.34, 7.76], [-1.46, 3.66, 7.77], [1.32, 5.38, 9.91], [-0.23, 7.53, 9.93], [1.73, 0.67, 10.03], [2.74, 3.16, 9.91], [2.52, 7.88, 9.96], [5.26, 3.11, 9.76], [6.78, 5.1, 9.94], [5.11, 7.24, 9.96], [-6.49, 9.81, 9.99], [8.19, 2.67, 9.95], [-1.45, 5.18, 9.94], [-2.99, 7.53, 9.95], [0.07, 2.88, 9.94], [-0.3, 10.01, 10.07]]}, "run_times": ["search for forms and paths on the learned potential PET-MAD, 28 runs (107 to 185 atoms): 2 to 4,527 s each on 8 vCPUs (AMD EPYC, AMD EPYC 9755, Intel Xeon).", "search for forms and paths on the learned potential PET-MAD, 3 runs (183 to 185 atoms): 62 to 9,874 s each on 16 vCPUs (AMD EPYC 9755, Intel Xeon).", "force constants on the learned potential PET-MAD, from which DFT's optimiser starts, 43 runs (183 to 185 atoms): 70 to 824 s each on 8 vCPUs (AMD EPYC, AMD EPYC 9755, Intel Xeon).", "r²SCAN relaxations of forms, paths and saddles in the DFT code, 49 runs (183 to 185 atoms): 14 to 344 s each on one H100.", "r²SCAN single point, with a search for lower electronic states, in the DFT code, 24 runs (107 to 185 atoms): 47 to 70 s each on one H100.", "PBEsol stresses of the perfect crystal, for its lattice, in the DFT code (1 atoms): 5 s on 16 vCPUs (AMD EPYC).", "PBEsol single point, with a search for lower electronic states, in the DFT code, 12 runs (107 to 185 atoms): 21 to 44 s each on one H100.", "RPBE stresses of the perfect crystal, for its lattice, in the DFT code (1 atoms): 5 s on 16 vCPUs (AMD EPYC).", "RPBE single point, with a search for lower electronic states, in the DFT code, 12 runs (107 to 185 atoms): 22 to 45 s each on one H100.", "r²SCAN single point, with a search for lower electronic states, in the DFT code, 2 runs (108 to 184 atoms): 49 to 69 s each on one H200.", "PBEsol single point, with a search for lower electronic states, in the DFT code, 2 runs (108 to 184 atoms): 20 to 37 s each on one H200.", "RPBE single point, with a search for lower electronic states, in the DFT code, 2 runs (108 to 184 atoms): 27 to 37 s each on one H200.", "r²SCAN relaxations of forms, paths and saddles in the DFT code, 5 runs (107 to 108 atoms): 376 to 874 s each on 8 vCPUs (AMD EPYC 9755)."]}